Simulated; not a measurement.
{"formula": "PbGa2O4", "space_group": "Ama2", "property": "piezoelectric response", "method": {"name": "r²SCAN, from the Berry phases and stresses of strained cells, the Born charges and the vibrations at Γ, at 0 K", "program": "dft", "known_error": "In our tests of r²SCAN on three crystals like wurtzite, d₃₃ was 2 to 20% from the measured one, and a soft crystal's coefficients, or those whose electrons' and atoms' parts largely cancel, can be much further off."}, "notes": ["The coefficients are the independent ones of one domain, in Voigt's notation, with x along a and y in the plane of a and b. e is for a held strain, and d for a free crystal. Both change sign in the inverted crystal.", "The values leave out spin–orbit coupling.", "The remaining notes are on the crystal's structure and ground state.", "The gap in r²SCAN is typically 20 to 30% too narrow, by our tests.", "With spin–orbit coupling a gap in r²SCAN is usually too narrow, so it needn't be nearer the real one than the gap without."], "structure": {"cell": {"a": 8.587, "b": 9.433, "c": 5.236}, "sites": [["Pb", "4b", 0.25, 0.028, 0], ["Ga", "8c", 0.0524, 0.1726, 0.4635], ["O", "4a", 0, 0, 0.3268], ["O", "4b", 0.25, 0.1898, 0.3223], ["O", "8c", 0.0608, 0.1839, 0.8125]], "relaxed_in": "r²SCAN", "starting_structure": "a measured one from the Crystallography Open Database"}, "values": {"largest_longitudinal_e_C_per_m2": 0.41, "largest_longitudinal_d_pC_per_N": 6.5, "largest_shear_d_pC_per_N": 16.0, "size_of_hydrostatic_d_pC_per_N": 3.3, "largest_longitudinal_g_mV_m_per_N": 60.1, "largest_thickness_coupling_k2_percent": 1.3, "largest_shear_thickness_coupling_k2_percent": 5.3, "largest_clamped_film_e31f_C_per_m2": 0.56, "largest_harvesting_figure_GPa": 2.9, "e_C_per_m2": {"e15": -0.35, "e24": -0.39, "e31": -0.44, "e32": -0.27, "e33": 0.17}, "d_pC_per_N": {"d15": -9.3, "d24": -16.0, "d31": -4.1, "d32": -2.1, "d33": 2.9}, "elastic_constants_GPa": {"C11": 113, "C12": 41.7, "C13": 37.6, "C22": 105, "C23": 43.6, "C33": 142, "C44": 24.3, "C55": 38.1, "C66": 33.2}}, "ground_state": {"method": "r²SCAN", "program": "dft", "energy_above_hull_meV_per_atom": 1, "magnetic_order": "none"}, "notes_on_the_results": {"notes": ["The longitudinal e is largest in size along (x, y, z) = (0.84, 0.00, 0.54), at −0.41 C/m². Of that, +0.12 comes from the electrons with the atoms held, and −0.53 from the atoms' shifts.", "A plate's most nearly longitudinal thickness vibration has a coupling k² of up to 1.3%, with the plate's normal along (x, y, z) = (0.00, 0.85, 0.53). Along it, the static permittivity with the cell held is 11.6, and the stiffness against stretching is 103 GPa. A shear thickness vibration's k² is up to 5.3%, with the normal along b. Its motion is along (x, y, z) = (0.00, 0.00, 1.00), with an e of 0.39 C/m² in size and a stiffness at zero field of 24.3 GPa. The static permittivity along that normal is 12.5.", "In a film that its substrate holds in the plane, the transverse coefficient e₃₁,f, which is the charge on its faces for a stretch in the plane, is up to 0.56 C/m² in size, with the film's normal along (x, y, z) = (0.00, 0.90, 0.43). With that normal, e₃₁,f is +0.56 C/m² for a stretch along (x, y, z) = (0.00, −0.43, 0.90), against −0.06 for one across that. Of the +0.56, −0.53 comes from the electrons with the atoms held, and +1.09 from the atoms' shifts, to which the vibration at 49 cm⁻¹ (69% Pb and 25% O, by kinetic energy) gives +0.75. The harvesting figure e₃₁,f²/ε is up to 2.9 GPa, with the normal along (x, y, z) = (0.00, 0.89, 0.45), where the film's relative permittivity is 12.1.", "In size, the largest longitudinal d is 6.5 pC/N, along (x, y, z) = (0.00, 0.84, 0.54). The largest voltage coefficient g of a plate with electrodes on its faces, which is d over the free crystal's permittivity, both along its normal, is 60.1 mV m/N, along (x, y, z) = (0.00, 0.82, 0.57). The largest shear coefficient of any cut is 16.0 pC/N in size, with the field along b, and the shear in a plane that contains the field. The hydrostatic coefficient, which is the polarisation that an equal pressure on all sides gives, is 3.3 pC/N in size. For a field along the polar axis, in whichever sense gives the larger result, the least of the three principal strain coefficients is −2.9 pC/N."]}, "run_times": {"this_property": ["r²SCAN DFPT Γ-point phonons, permittivity and Born charges with their ground state (14 atoms, 48 k-points, further k-points of its own for the field's response): 37 s on 16 vCPUs (AMD EPYC).", "r²SCAN single point with Berry-phase polarisation, 7 runs (14 atoms, 75 k-points): 14 to 18 s each on 4 vCPUs (AMD EPYC), summing to 1.9 min.", "Together these used 18 vCPU-minutes."]}}